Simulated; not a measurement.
{"formula": "C16H14N4O4", "space_group": "P2_1/c", "property": "electric field gradients and quadrupole couplings", "method": {"name": "r²SCAN+rVV10", "program": "dft", "known_error": "In our tests on 74 crystals, 83 quadrupole couplings of various elements lay typically 10% from the measured ones, and within 25% four times in five, though small ones can be far off."}, "notes": ["The gradients are for atoms at rest. Vzz is the tensor's principal value of largest size. A coupling is the size of eQVzz/h, for the isotope's tabulated quadrupole moment Q (Stone, IAEA, INDC(NDS)-0833, 2021). A site's number counts its element's sites in the structure's order.", "Our tests had no ²H, and no ¹⁴N in a molecule. Where water or a CH₃, NH₃ or NH₄ group turns, a measured coupling is an average, and can be far smaller.", "The remaining notes are on the crystal's structure and ground state.", "In a crystal of molecules, the gap in r²SCAN+rVV10 was typically 35 to 45% narrower than by G₀W₀ in our tests."], "caution": "Some of these results are doubtful; see the notes after them.", "structure": {"cell": {"a": 5.046, "b": 20.673, "c": 7.952, "beta": 118.86}, "sites": [["C", "4e", 0.0473, 0.2399, 0.4291], ["C", "4e", 0.068, 0.5201, 0.4538], ["C", "4e", 0.1252, 0.0044, 0.8102], ["C", "4e", 0.1472, 0.5845, 0.5081], ["C", "4e", 0.2108, 0.1872, 0.556], ["C", "4e", 0.2596, 0.5347, 0.2314], ["C", "4e", 0.2775, 0.6206, 0.4212], ["C", "4e", 0.3761, 0.1445, 0.4793], ["H", "4e", 0.0673, 0.0534, 0.7578], ["H", "4e", 0.0569, 0.158, 0.5845], ["H", "4e", 0.1113, 0.6075, 0.617], ["H", "4e", 0.3126, 0.5168, 0.1228], ["H", "4e", 0.3816, 0.2073, 0.6933], ["H", "4e", 0.3371, 0.6709, 0.459], ["H", "4e", 0.4688, 0.6381, 0.2036], ["O", "4e", 0.427, 0.1727, 0.3511], ["O", "4e", 0.4525, 0.0898, 0.5407], ["N", "4e", 0.0822, 0.7191, 0.6777], ["N", "4e", 0.3341, 0.5962, 0.2859]], "relaxed_in": "r²SCAN+rVV10", "starting_structure": "a measured one from the Crystallography Open Database"}, "values": {"sites": {"C1": {"Vzz_1e21_V_per_m2": -3.91, "asymmetry": 0.05}, "C2": {"Vzz_1e21_V_per_m2": 3.36, "asymmetry": 0.36}, "C3": {"Vzz_1e21_V_per_m2": 2.95, "asymmetry": 0.09}, "C4": {"Vzz_1e21_V_per_m2": 3.26, "asymmetry": 0.16}, "C5": {"Vzz_1e21_V_per_m2": 2.04, "asymmetry": 0.38}, "C6": {"Vzz_1e21_V_per_m2": 3.25, "asymmetry": 0.83}, "C7": {"Vzz_1e21_V_per_m2": 2.97, "asymmetry": 0.78}, "C8": {"Vzz_1e21_V_per_m2": 3.47, "asymmetry": 0.52}, "H1": {"Vzz_1e21_V_per_m2": 2.92, "asymmetry": 0.08, "isotope": "2H", "quadrupole_coupling_size_MHz": 0.202, "highest_NQR_line_MHz": 0.155}, "H2": {"Vzz_1e21_V_per_m2": 2.75, "asymmetry": 0.05, "isotope": "2H", "quadrupole_coupling_size_MHz": 0.19, "highest_NQR_line_MHz": 0.145}, "H3": {"Vzz_1e21_V_per_m2": 2.88, "asymmetry": 0.07, "isotope": "2H", "quadrupole_coupling_size_MHz": 0.199, "highest_NQR_line_MHz": 0.153}, "H4": {"Vzz_1e21_V_per_m2": 2.71, "asymmetry": 0.05, "isotope": "2H", "quadrupole_coupling_size_MHz": 0.187, "highest_NQR_line_MHz": 0.143}, "H5": {"Vzz_1e21_V_per_m2": 2.64, "asymmetry": 0.05, "isotope": "2H", "quadrupole_coupling_size_MHz": 0.183, "highest_NQR_line_MHz": 0.139}, "H6": {"Vzz_1e21_V_per_m2": 2.79, "asymmetry": 0.08, "isotope": "2H", "quadrupole_coupling_size_MHz": 0.193, "highest_NQR_line_MHz": 0.148}, "H7": {"Vzz_1e21_V_per_m2": 0.73, "asymmetry": 0.42, "isotope": "2H", "quadrupole_coupling_size_MHz": 0.051, "highest_NQR_line_MHz": 0.043}, "O1": {"Vzz_1e21_V_per_m2": 11.3, "asymmetry": 0.19, "isotope": "17O", "quadrupole_coupling_size_MHz": 7.02, "highest_NQR_line_MHz": 2.09}, "O2": {"Vzz_1e21_V_per_m2": -14.2, "asymmetry": 0.12, "isotope": "17O", "quadrupole_coupling_size_MHz": 8.78, "highest_NQR_line_MHz": 2.63}, "N1": {"Vzz_1e21_V_per_m2": -7.71, "asymmetry": 0.02, "Vzz_axis": "towards a neighbouring C", "isotope": "14N", "quadrupole_coupling_size_MHz": 3.81, "highest_NQR_line_MHz": 2.88}, "N2": {"Vzz_1e21_V_per_m2": -7.2, "asymmetry": 0.2, "Vzz_axis": "towards a neighbouring H", "isotope": "14N", "quadrupole_coupling_size_MHz": 3.56, "highest_NQR_line_MHz": 2.85}}}, "ground_state": {"method": "r²SCAN+rVV10", "program": "dft", "energy_above_hull_meV_per_atom": 240, "magnetic_order": "none"}, "notes_on_the_results": {"notes": ["By Löwdin's projections, N1's p orbital along the axis of Vzz holds 1.49 electrons, and the two across it 1.13 each on average; N2's p orbital along the axis of Vzz holds 1.50 electrons, and the two across it 1.19 each on average. These counts move charge from anions to cations, so they compare only between sites with like neighbours, and to about 0.03 electron. In our tests such counts followed large changes of a gradient, but not always those of about 10%.", "Where the asymmetry is near 1, Vzz's sign and axis say little.", "The remaining notes are on the crystal's structure and ground state.", "Its volume ends 11% smaller and its cell's c ends 6% shorter than in the measured structure from which it began. The calculation leaves out thermal and zero-point expansion."]}, "run_times": {"this_property": ["r²SCAN+rVV10 single point with electric field gradients (76 atoms, 72 k-points): 43 s on 16 vCPUs (Intel Xeon).", "r²SCAN+rVV10 single point (76 atoms, 72 k-points): 54 s on 16 vCPUs (Intel Xeon).", "Together these used 26 vCPU-minutes."]}}